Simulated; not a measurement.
{"molecule": "SbCl2Br", "what": "The cross section and rate for the ionisation of bromodichloroantimony by electrons, with its polarisability, in the gas", "formula": "BrCl2Sb", "about": "Each species is calculated as one molecule in vacuum, in its lowest form found. Molecules are chosen to fill series, and some have never been made.", "series": ["The ions of MCl2Br, in the gas", "The ions of SbBrX2, in the gas", "The ions of SbCl2X, in the gas", "The ions of SbClₙBr, in the gas", "The ions of SbCl₃₋ₙBrₙ, in the gas"], "method": {"structure": "The lowest form found of the neutral, a singlet, from starts that the learned potential OrbMol-v2 proposed. It was relaxed in ωB97X-D3(BJ), in PySCF.", "cross_section": "The binary-encounter-Bethe (BEB) model of Kim and Rudd (Phys. Rev. A 50, 3954), a formula with no fitted constant, on the binding and kinetic energies of Hartree–Fock orbitals from PySCF 2.15.1. Those are in def2-TZVP. The level with the largest share (92%) of the orbital that ωB97X-D3(BJ)'s ion lacks is moved to ωB97M-V's vertical ionisation energy, as is any that lies above that, and the others keep Hartree–Fock's energies, which are often too deep. The rates depend strongly on those levels, so they're rougher than the peak. It's the total over all the ions that a collision gives, but leaves out excitation followed by autoionisation. Orbitals of like energies are listed together. Atoms beyond Ne have that basis uncontracted, and SBKJC core potentials, after Huo and Kim (Chem. Phys. Lett. 319, 576). Ionisation from those cores is left out.", "on_G₀W₀'s_levels": "The same sum, on ωB97X-D3(BJ)'s orbitals in that basis, with their binding energies from PySCF's G₀W₀ (density-fitted, by analytic continuation), and with no level moved. Each estimates a band of the photoelectron spectrum, without spin–orbit coupling, though beyond about 20 eV a real band often breaks up into satellites. Levels that DFT puts deeper than 40 eV only keep DFT's energies, and are marked so. A level's make-up is Löwdin's, in the free atoms' orbitals.", "dipole_and_polarisability": "ωB97M-V without its VV10 term, in PySCF, with all electrons in x2c-TZVPPall and diffuse functions. The polarisability is the electronic part alone, from the dipole in small static fields."}, "checks_against_measurements": ["On 13 measured peak cross sections of main-group molecules (etchants, CO2 and halides of Si, Ga, Ge and Sn), BEB on Hartree–Fock's levels is off by a mean of 1.54 Å² (20.6%), and it misses the limits that were set beforehand (20% in values, 50% in their differences, and 85% of those with the right sign). Its mean signed error is -9.8%, and its largest is 3.71 Å². Its differences between related molecules are 38% off, and 10 of the 11 that are clearly not zero have the right sign. On those 13, BEB on G₀W₀'s levels is off by 22.7%, and misses the limits too. On 7 more (alcohols, oxides of nitrogen and C2H2), which are too few to judge, the two are off by 12.5% and 20.6%, or 16.1% and 19.5% with a rough value for SiMe4.", "The rates, and the cross sections away from the peak, aren't checked.", "On 240 measured photoelectron bands up to 20 eV, of 50 small closed-shell molecules with no metal (matched in order), G₀W₀ is off by a mean of 0.24 eV (1.6%) and at most 1.0 eV, which passes the limit of 3% that was set beforehand. On 58 measured first bands of closed shells, many with heavy atoms, G₀W₀ is off by a mean of 0.15 eV (1.3%) and at most 0.5 eV, which passes the limit of 3% that was set beforehand. Radicals' aren't checked.", "On 16 measured polarisabilities (of hydrides, halides, three metallocenes and OsO4), ωB97M-V is off by a mean of 0.31 Å³ (3.6%), which passes the limit of 6% that was set beforehand, as do its trends. It had no case like this one, so this counts as unchecked."], "vertical_ionisation_energy_eV": {"ωB97M-V": 10.35, "PBE0-D3(BJ)": 10.2, "r²SCAN-D4": 10.11, "B2GP-PLYP-D3(BJ)": 10.29, "CCSD(T)": 10.33}, "Hartree–Fock_orbitals_[binding_eV,kinetic_eV,electrons]": [[10.7, 18.2, 2, "moved to the ionisation energy"], [11.8, 19.5, 4], [12.6, 24.2, 2], [13.1, 21.6, 4], [14.1, 18.3, 2], [14.6, 18.1, 2], [14.9, 20.2, 2], [20.0, 13.2, 2], [28.4, 13.1, 2], [29.6, 14.6, 2], [30.4, 12.5, 2]], "BEB_cross_section_Å²": {"12 eV": 0.321, "15 eV": 2.11, "20 eV": 5.75, "30 eV": 10.2, "50 eV": 13.5, "70 eV": 13.8, "100 eV": 13.0, "200 eV": 9.83, "500 eV": 5.53, "1000 eV": 3.29}, "its_peak": {"eV": 65, "Å²": 13.8}, "BEB_rate_coefficient_for_Maxwellian_electrons_m³_per_s": {"kT = 2 eV": {"value": 3e-16, "with_the_methods'_highest_and_lowest_ionisation_energies": [3e-16, 3.2e-16]}, "kT = 3 eV": {"value": 2.8e-15, "with_the_methods'_highest_and_lowest_ionisation_energies": [2.8e-15, 2.9e-15]}, "kT = 5 eV": {"value": 2e-14, "with_the_methods'_highest_and_lowest_ionisation_energies": [2e-14, 2e-14]}, "kT = 10 eV": {"value": 1e-13, "with_the_methods'_highest_and_lowest_ionisation_energies": [1e-13, 1e-13]}}, "on_G₀W₀'s_levels": {"G₀W₀_levels_[binding_eV,kinetic_eV,electrons,make-up]": [[10.4, 19.3, 2, "32% Cl 3p, 31% Br 4p"], [11.1, 20.2, 4, "74% Br 4p, 24% Cl 3p"], [11.8, 24.4, 2, "98% Cl 3p"], [12.2, 21.7, 4, "82% Cl 3p"], [13.1, 17.3, 2, "61% Cl 3p, 22% Sb 5p"], [13.7, 17.8, 2, "42% Cl 3p, 32% Br 4p"], [14.0, 20.0, 2, "73% Cl 3p"], [18.4, 13.4, 2, "49% Sb 5s, 23% Cl 3p"], [24.4, 13.6, 2, "78% Br 4s"], [25.1, 14.8, 2, "91% Cl 3s"], [25.9, 12.0, 2, "67% Cl 3s"]], "BEB_cross_section_Å²": {"12 eV": 0.492, "15 eV": 2.92, "20 eV": 6.93, "30 eV": 11.9, "50 eV": 15.2, "70 eV": 15.4, "100 eV": 14.4, "200 eV": 10.8, "500 eV": 6.01, "1000 eV": 3.56}, "its_peak": {"eV": 62, "Å²": 15.5}, "BEB_rate_coefficient_for_Maxwellian_electrons_m³_per_s": {"kT = 2 eV": 4e-16, "kT = 3 eV": 3.6e-15, "kT = 5 eV": 2.4e-14, "kT = 10 eV": 1.2e-13}, "agreement": "Its first level, at 10.45 eV, is 1% above ωB97M-V's vertical ionisation energy without its spin–orbit shift. Its peak is 12% above that on Hartree–Fock's levels, and its rate at kT = 3 eV is 28% above theirs."}, "in_ωB97M-V": {"dipole_moment_D": 2.4, "mean_polarisability_Å³": 13.6}, "atoms_in_ωB97X-D3(BJ)_Å": "Sb 0.000 0.000 0.000; Cl 1.928 -1.114 -0.651; Cl 0.990 2.056 0.421; Br -0.052 -0.811 2.328", "run_times": ["ωB97X-D3(BJ) relaxations of a neutral species, with its vibrations, and its single points in four functionals and with spin–orbit coupling, and its ions at that structure, its Hartree–Fock orbitals and its dipole in small fields, in PySCF (4 atoms): 510 s on 4 vCPUs (AMD EPYC).", "ωB97X-D3(BJ) single points of a neutral and its cation, with the neutral's Hartree–Fock orbitals and G0W0 levels, in PySCF (4 atoms): 77 s on 4 vCPUs (AMD EPYC)."]}